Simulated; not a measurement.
{"material": "amorphous SiO₂/largely crystalline HfO₂ with an oxide layer of 75% Gd and 25% Lu", "family": "dipole layers between amorphous silica and largely crystalline hafnia", "design": {"dopant": "Gd", "codopant": "Lu", "share": 25}, "added_cations_1e14_per_cm2": {"Gd": 5.44, "Lu": 1.81}, "method": "Learned potentials made this structure. NEP89 quenched the two films, and PET-MAD relaxed them, and then, with every mass set to 25 u, melted the middle of the stack at 5000 K, held it at 3200 K for 4.5 ps, cooled it to 1400 K in 9 ps and then to 100 K, and relaxed it. r²SCAN in VASP at 420 eV (PAW, Γ point, dipole correction) then relaxed it for up to 12 steps, towards 0.12 eV/Å. Atoms tagged 0 stayed where the potentials put them, and those tagged 2 moved as one body. A threshold shift is the vacuum step of a blank, which is the same stack with a layer of HfO₂, less this stack's. The learned potential is poor for open 4f shells, so it melted Y in place of Gd, and only the DFT relaxation tells the two apart. There Gd is trivalent, with its 4f electrons held in the core, so their levels are left out of the gap. Our DFT code has no PAW file of Eu, Gd or Yb with 4f in the core, so VASP calculated these cells. The undoped ones are our DFT code's.", "check_against_measurements": "This method missed its check: for six elements, differences between mean shifts were 0.32 V off, where 0.25 was allowed and predicting no change gives 0.44. That supports a large change's direction, and not its size. The other quantities are unchecked. Measured with Gd alone, in other stacks: about −0.35 V from a cap of unknown dose, though +0.11 V without the gate's silicon overlayer (Caraveo-Frescas et al., Applied Physics Letters, 2012). No measured shift was compared for Lu.", "limits": "There is no silicon channel, gate metal or fixed charge, and the layer was put at the interface by hand. The potentials have no explicit long-range electrostatics. PET-MAD's energies favour large dipoles more than r²SCAN's do, so it probably exaggerates differences between layers. The slab's free faces can set its gap. The melt's height is fixed by an assumed volume for each oxide, which the added thickness mostly repeats.", "note": "This is one small glass. Its step scatters from glass to glass by 0.6 to 1.2 V, depending on the layer, so only the mean of many is a prediction. A state's shares are of its weight inside VASP's PAW spheres, and another division would give other shares.", "zero_of_the_shifts": "The blank only adds HfO₂ to HfO₂, which should shift nothing, yet its vacuum step lies 0.26 ± 0.05 V from that of the stack with no layer, for an unknown cause. So the zero of these shifts is unsure by about that much, and those from the blank were mostly more negative than the measured ones.", "threshold_shift_of_all_cells_V": {"mean": -0.464, "standard_error": 0.085, "cells": 128, "mean_from_the_stack_with_no_layer": -0.2}, "r2SCAN": {"vacuum_step_hafnia_less_silica_eV": -1.957, "slab_gap_eV": 3.761, "highest_filled_state_shares": {"O": 0.96, "Si": 0.01, "Hf": 0.0, "Gd": 0.03, "Lu": 0.0}, "lowest_empty_state_shares": {"O": 0.17, "Si": 0.0, "Hf": 0.79, "Gd": 0.04, "Lu": 0.0}, "threshold_shift_V": 0.28, "largest_force_left_eV_per_angstrom": 0.138, "dopants": {"Gd": {"effective_coordination_number": 5.52, "oxygen_bond_angstrom": 2.322, "share_of_its_oxygens_on_Si": 0.39, "share_of_its_oxygens_on_Hf": 0.64}, "Lu": {"effective_coordination_number": 4.77, "oxygen_bond_angstrom": 2.164, "share_of_its_oxygens_on_Si": 0.36, "share_of_its_oxygens_on_Hf": 0.64}}, "Si_O_Si_bridges": 42, "oxygens_on_one_Si": 12, "O_O_bonds": 0}, "structure_from_the_learned_potentials": {"cell_angstrom": [10.5, 10.5, 29.0], "elements": "O O O O Si O O Si Si Si O O Si O O O O Si Si O O O O O Si Si O Si O O O O O Si Si Si O Si Si Si Si O O O O O O Si O O O O O O O O O O Si Si Si O O Si O O Si O O O Si O O O Hf O O Hf O O O Hf O O Hf O Hf Hf O O O O Hf Hf Hf O O O Hf Hf O O O O O O O Hf Hf Hf Hf O O Hf Hf O O O O Hf O O Hf Hf O Hf O Hf O O O Hf O O O O O O Hf O O O O O Gd O Gd O O O Gd Lu O Lu O O O O Gd Gd O O O Gd", "tags": "01001011111001110110111010011010100000000111001001101010000100000110111021211212122221222112111221122222221111111222111112112112121212122222121111111111111111111111", "positions_angstrom": [[6.782, 2.084, 7.445], [9.063, 8.403, 10.776], [2.41, 1.189, 8.243], [6.141, 0.869, 5.206], [0.68, 6.798, 11.983], [6.708, 7.78, 6.474], [4.846, 6.698, 12.39], [1.421, 9.874, 12.248], [10.276, 5.347, 9.715], [1.085, 5.186, 16.123], [4.939, 2.811, 12.201], [4.824, 8.987, 5.326], [7.979, 6.825, 6.892], [7.579, 2.553, 11.757], [4.707, 6.113, 9.806], [0.636, 6.572, 10.377], [10.348, 5.186, 8.127], [2.474, 0.351, 9.671], [8.295, 7.337, 9.862], [9.706, 1.882, 7.848], [1.32, 0.211, 10.828], [1.438, 8.197, 12.229], [8.758, 5.767, 10.089], [5.014, 4.557, 7.642], [3.714, 2.607, 11.136], [10.426, 5.354, 6.512], [1.465, 5.712, 6.06], [1.006, 3.937, 12.023], [2.386, 9.32, 9.108], [2.702, 5.34, 8.338], [0.312, 4.051, 10.548], [10.083, 3.88, 5.955], [10.487, 10.22, 12.957], [9.359, 0.531, 8.682], [7.016, 2.098, 5.832], [4.957, 0.007, 5.934], [5.346, 5.989, 5.384], [6.513, 0.741, 8.302], [1.21, 9.049, 7.966], [5.143, 7.518, 5.994], [9.977, 2.309, 6.301], [6.782, 7.364, 10.531], [2.776, 10.259, 12.996], [10.389, 3.464, 13.089], [9.336, 6.486, 6.016], [7.905, 10.429, 8.321], [3.654, 1.116, 10.497], [2.366, 6.455, 7.211], [0.948, 1.643, 5.966], [7.614, 0.063, 12.277], [6.398, 1.052, 9.918], [7.331, 5.355, 7.081], [7.484, 7.123, 14.692], [8.602, 1.874, 5.492], [3.931, 3.615, 9.9], [1.222, 7.476, 7.756], [6.362, 3.542, 5.432], [3.753, 7.246, 6.857], [2.174, 0.802, 6.646], [5.678, 6.3, 11.087], [5.979, 4.816, 6.362], [10.334, 9.829, 8.241], [5.356, 10.391, 7.531], [4.13, 4.898, 8.959], [1.809, 9.721, 6.618], [9.812, 6.685, 12.892], [6.41, 3.544, 12.292], [3.577, 0.885, 5.826], [9.095, 0.993, 10.236], [6.432, 4.875, 11.384], [7.643, 1.08, 11.022], [8.545, 7.534, 8.212], [7.644, 5.692, 21.968], [1.605, 5.464, 12.475], [2.392, 6.811, 22.265], [7.243, 1.82, 17.779], [9.316, 1.657, 20.157], [9.394, 1.559, 22.266], [0.854, 1.493, 15.279], [7.642, 8.218, 21.776], [4.535, 7.876, 17.798], [4.142, 4.227, 23.365], [4.134, 2.97, 21.781], [5.893, 8.183, 23.727], [2.392, 1.562, 22.266], [9.445, 6.89, 20.017], [5.894, 6.809, 22.259], [4.142, 9.476, 23.362], [2.395, 5.377, 23.794], [5.368, 4.404, 19.314], [4.164, 7.922, 15.061], [0.64, 8.217, 21.778], [7.838, 8.24, 19.512], [0.454, 10.32, 16.48], [4.361, 2.759, 19.593], [5.896, 5.375, 23.788], [0.641, 2.968, 21.783], [6.214, 9.59, 19.857], [5.982, 7.476, 16.019], [5.894, 1.56, 22.264], [9.394, 2.932, 23.736], [2.39, 8.184, 23.734], [5.893, 0.124, 23.791], [2.394, 0.126, 23.792], [4.142, 0.445, 21.972], [7.642, 2.968, 21.78], [9.397, 9.514, 19.928], [8.968, 3.149, 17.26], [7.648, 0.732, 19.452], [0.657, 1.667, 19.239], [4.537, 8.526, 19.674], [2.459, 1.977, 20.122], [9.248, 10.058, 15.285], [0.643, 9.473, 23.363], [7.644, 9.472, 23.361], [9.394, 0.122, 23.793], [4.163, 1.669, 15.234], [9.698, 1.121, 17.602], [6.087, 6.965, 20.103], [2.569, 2.155, 16.291], [8.719, 4.357, 18.982], [7.644, 0.443, 21.974], [7.686, 0.267, 16.321], [6.993, 5.306, 18.764], [9.392, 8.181, 23.731], [0.803, 8.521, 19.729], [6.171, 9.634, 15.617], [7.645, 4.226, 23.361], [0.598, 8.662, 17.708], [9.392, 5.375, 23.79], [2.164, 4.022, 15.724], [0.644, 4.224, 23.367], [2.656, 9.312, 19.601], [5.892, 2.935, 23.732], [2.28, 9.685, 15.834], [0.644, 0.441, 21.973], [0.645, 5.69, 21.974], [2.392, 2.934, 23.738], [9.395, 6.809, 22.261], [4.134, 8.22, 21.778], [7.236, 7.082, 17.784], [4.142, 5.694, 21.973], [8.282, 2.14, 15.436], [4.011, 2.774, 17.629], [8.599, 5.333, 14.256], [1.261, 5.811, 17.613], [8.716, 8.805, 12.859], [6.749, 3.974, 13.833], [1.898, 6.81, 20.06], [1.751, 0.917, 17.73], [3.551, 6.131, 13.993], [3.987, 10.061, 14.632], [7.795, 9.723, 17.997], [9.779, 1.568, 13.9], [0.438, 3.328, 18.296], [10.008, 4.636, 15.928], [5.036, 5.574, 15.616], [2.336, 2.996, 11.94], [5.636, 3.491, 15.869], [0.354, 5.205, 19.532], [5.881, 1.621, 20.121], [1.626, 6.45, 15.216], [7.289, 4.409, 16.893], [2.515, 7.751, 16.87]]}, "structure_after_r2SCAN": {"cell_angstrom": [10.5, 10.5, 29.0], "elements": "O O O O Si O O Si Si Si O O Si O O O O Si Si O O O O O Si Si O Si O O O O O Si Si Si O Si Si Si Si O O O O O O Si O O O O O O O O O O Si Si Si O O Si O O Si O O O Si O O O Hf O O Hf O O O Hf O O Hf O Hf Hf O O O O Hf Hf Hf O O O Hf Hf O O O O O O O Hf Hf Hf Hf O O Hf Hf O O O O Hf O O Hf Hf O Hf O Hf O O O Hf O O O O O O Hf O O O O O Gd O Gd O O O Gd Lu O Lu O O O O Gd Gd O O O Gd", "tags": "01001011111001110110111010011010100000000111001001101010000100000110111021211212122221222112111221122222221111111222111112112112121212122222121111111111111111111111", "positions_angstrom": [[6.782, 2.084, 7.445], [9.062, 8.481, 10.758], [2.41, 1.189, 8.243], [6.141, 0.869, 5.206], [0.847, 6.855, 11.905], [6.708, 7.78, 6.474], [4.991, 6.912, 12.259], [1.586, 9.875, 12.147], [10.34, 5.398, 9.698], [1.332, 5.416, 15.766], [5.008, 2.764, 12.094], [4.824, 8.987, 5.326], [7.979, 6.825, 6.892], [7.639, 2.711, 11.651], [4.64, 6.183, 9.745], [0.712, 6.639, 10.304], [10.348, 5.186, 8.127], [2.512, 0.339, 9.63], [8.351, 7.381, 9.844], [9.706, 1.882, 7.848], [1.336, 0.244, 10.758], [1.686, 8.216, 12.102], [8.837, 5.822, 10.147], [5.014, 4.557, 7.642], [3.752, 2.566, 11.078], [10.426, 5.354, 6.512], [1.465, 5.712, 6.06], [1.124, 3.994, 11.919], [2.418, 9.307, 9.084], [2.702, 5.34, 8.338], [0.46, 4.093, 10.437], [10.083, 3.88, 5.955], [10.718, 10.176, 12.964], [9.359, 0.531, 8.682], [7.016, 2.098, 5.832], [4.957, 0.007, 5.934], [5.346, 5.989, 5.384], [6.513, 0.741, 8.302], [1.21, 9.049, 7.966], [5.143, 7.518, 5.994], [9.977, 2.309, 6.301], [6.799, 7.404, 10.337], [2.991, 10.349, 12.723], [10.427, 3.597, 12.919], [9.336, 6.486, 6.016], [7.905, 10.429, 8.321], [3.722, 1.092, 10.412], [2.366, 6.455, 7.211], [0.948, 1.643, 5.966], [7.865, 0.318, 12.359], [6.441, 1.059, 9.936], [7.331, 5.355, 7.081], [7.619, 7.334, 14.322], [8.602, 1.874, 5.492], [3.943, 3.616, 9.882], [1.222, 7.476, 7.756], [6.362, 3.542, 5.432], [3.753, 7.246, 6.857], [2.174, 0.802, 6.646], [5.7, 6.396, 10.938], [5.979, 4.816, 6.362], [10.334, 9.829, 8.241], [5.356, 10.391, 7.531], [4.13, 4.898, 8.959], [1.809, 9.721, 6.618], [10.004, 6.776, 12.83], [6.396, 3.63, 12.167], [3.577, 0.885, 5.826], [9.142, 1.062, 10.216], [6.36, 4.921, 11.21], [7.706, 1.197, 11.002], [8.545, 7.534, 8.212], [7.802, 6.116, 21.442], [1.77, 5.495, 12.337], [2.55, 7.236, 21.738], [7.335, 2.224, 17.289], [9.437, 2.015, 19.659], [9.552, 1.984, 21.74], [0.931, 1.718, 14.847], [7.8, 8.643, 21.25], [4.838, 8.276, 17.36], [4.3, 4.652, 22.838], [4.292, 3.395, 21.255], [6.051, 8.608, 23.201], [2.55, 1.987, 21.74], [9.624, 7.244, 19.53], [6.052, 7.234, 21.733], [4.3, 9.901, 22.836], [2.553, 5.802, 23.268], [5.636, 4.645, 18.413], [4.32, 8.157, 14.74], [0.798, 8.642, 21.252], [8.012, 8.642, 19.02], [0.591, 10.528, 15.992], [4.475, 3.176, 19.118], [6.054, 5.8, 23.262], [0.799, 3.393, 21.257], [6.381, 9.999, 19.446], [6.137, 7.777, 15.651], [6.052, 1.984, 21.738], [9.552, 3.357, 23.21], [2.548, 8.609, 23.208], [6.051, 0.548, 23.265], [2.552, 0.55, 23.266], [4.3, 0.87, 21.446], [7.8, 3.392, 21.254], [9.641, 9.866, 19.372], [9.245, 3.396, 16.81], [7.745, 1.144, 18.963], [0.791, 1.826, 18.782], [4.733, 8.933, 19.195], [2.597, 2.308, 19.636], [9.295, 10.248, 14.973], [0.801, 9.898, 22.837], [7.802, 9.897, 22.835], [9.552, 0.547, 23.266], [4.3, 1.875, 14.903], [9.792, 1.364, 17.156], [6.235, 7.348, 19.602], [2.644, 2.344, 15.807], [8.946, 4.652, 18.511], [7.802, 0.868, 21.448], [7.791, 0.614, 15.874], [7.295, 5.654, 18.196], [9.55, 8.606, 23.204], [0.922, 8.766, 19.185], [6.353, 9.9, 15.171], [7.803, 4.65, 22.835], [0.684, 8.865, 17.194], [9.55, 5.8, 23.264], [2.427, 4.284, 15.271], [0.802, 4.649, 22.841], [2.799, 9.554, 18.975], [6.05, 3.36, 23.206], [2.469, 9.974, 15.462], [0.802, 0.866, 21.447], [0.803, 6.114, 21.448], [2.55, 3.359, 23.212], [9.553, 7.233, 21.735], [4.292, 8.644, 21.252], [7.524, 7.449, 17.336], [4.3, 6.118, 21.447], [8.529, 2.422, 15.003], [3.985, 2.951, 17.251], [8.637, 5.361, 14.075], [1.573, 5.964, 17.278], [8.8, 8.829, 12.903], [6.65, 4.133, 13.687], [2.106, 7.127, 19.609], [1.83, 1.119, 17.268], [3.727, 6.22, 13.807], [4.223, 10.276, 14.308], [7.844, 10.123, 17.574], [9.808, 1.641, 13.444], [0.627, 3.503, 17.85], [10.286, 4.841, 15.607], [5.223, 5.894, 15.523], [2.385, 2.959, 11.899], [5.733, 3.752, 15.846], [0.551, 5.394, 19.15], [5.993, 2.048, 19.614], [1.787, 6.733, 14.909], [7.668, 4.794, 16.341], [2.737, 8.041, 16.54]]}, "run_times": ["melt and quench of 2 cells with the learned potential PET-MAD, 64 runs (164 atoms): 1,991 to 5,593 s each on 4 vCPUs (AMD EPYC, Intel Xeon).", "r²SCAN relaxation in VASP, 128 runs (164 atoms): 2,190 to 6,919 s each on 16 vCPUs (AMD EPYC, Intel Xeon).", "a step, with no result as it stopped with an error, 8 runs: 3,705 to 4,633 s each on 16 vCPUs (AMD EPYC, Intel Xeon)."]}